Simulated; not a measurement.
{"formula": "Zr6Co2Ir", "space_group": "Immm", "property": "Bader charges", "method": {"name": "r²SCAN, with Bader's analysis of the density", "program": "our DFT code", "known_error": "In our tests on over 100 crystals, our DFT code's and VASP's mean charges of an element differed by 0.01 e in the median, and by about 0.3 e at most, in perchlorates, where our DFT code's match a calculation with all the electrons."}, "notes": ["Sites are numbered by element in the order of the structure's list, and are given only where an element's atoms differ by 0.05 e or more.", "A Bader charge is not an oxidation state: in a salt it's usually smaller, and in an alloy it also counts how the atoms share the space.", "Our own script averages the atoms' charges, and gives any maximum of the density on a bond between two like atoms of a non-metal or metalloid to those atoms.", "Electrons between the atoms, as in an electride, count as an atom's unless the density has a maximum there.", "The values leave out spin–orbit coupling.", "The remaining notes are on the crystal's structure and ground state.", "r²SCAN puts the magnetic metals Cr, Fe and Co too low in energy beside many of their compounds, so one that has been made can seem unstable, most of all where that element is among its competing phases."], "structure": {"cell": {"a": 8.64, "b": 8.681, "c": 9.106}, "sites": [["Zr", "8l", 0, 0.308, 0.2376], ["Zr", "8m", 0.1986, 0, 0.1703], ["Zr", "8n", 0.2914, 0.319, 0], ["Co", "4g", 0, 0.1544, 0], ["Co", "4i", 0, 0, 0.3652], ["Ir", "2b", 0, 0.5, 0.5], ["Ir", "2d", 0.5, 0, 0.5]], "relaxed_in": "r²SCAN", "starting_structure": "a calculated one from the Alexandria database"}, "values": {"mean_charges_e": {"Zr": 1.08, "Co": -1.84, "Ir": -2.83}, "charges_of_unlike_sites_e": {"Zr1": 0.99, "Zr2": 1.07, "Zr3": 1.18, "Co1": -1.68, "Co2": -1.99, "Ir1": -3.06, "Ir2": -2.59}, "mean_basin_volumes_Å3": {"Zr": 16.9, "Co": 19.1, "Ir": 30.8}}, "ground_state": {"method": "r²SCAN", "program": "our DFT code", "energy_above_hull_meV_per_atom": 51, "magnetic_order": "none"}, "run_times": {"this_property": ["Our DFT code, r²SCAN single point with Bader charges (18 atoms, 256 k-points): 20 s on 16 vCPUs (AMD EPYC)."]}}